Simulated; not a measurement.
{"formula": "Cs2PbCu2Br6", "space_group": "C2/m", "property": "relaxed structure and formation energy", "method": {"name": "r²SCAN+rVV10", "program": "dft"}, "notes": ["The values with spin–orbit coupling rest on a further run, with no atom moved. All the others leave it out. In our tests on four compounds of Pb, formation energies lay 0.12 eV per atom below measured enthalpies on average without the coupling, and 0.03 below with it.", "The hull is built from a list of measured and predicted phases of these elements, in the same method. Most of those were relaxed by a learned potential and then loosely by DFT, which in a few left the potential's cell as it was.", "In our tests the cohesive energies of 22 transition metals missed by 0.4 eV per atom on average, and a compound carries its elements' errors in proportion.", "Without spin–orbit coupling, which lowers free atoms of Tl, Pb, Bi and Po, the cohesive energy is too high.", "A label such as Br1 counts that element's sites, in the structure's order.", "The formation energy is relative to bcc Cs, fcc Pb, fcc Cu and solid Br₂.", "Our list of phases has no other structure of this formula, so none was compared.", "r²SCAN binds monovalent Cu in halides too weakly against divalent Cu and the metal, by 0.3 to 0.5 eV for each Cu atom in our tests against measurement. So it makes the real CuCl, CuBr and CuI unstable, and halides with less Cu too stable.", "r²SCAN+rVV10 puts Cu's and Ag's filled d levels too high, so such a compound's gap is typically 1 to 2 eV too narrow, and can close.", "With spin–orbit coupling a gap in r²SCAN+rVV10 is usually too narrow, so it needn't be nearer the real one than the gap without."], "caution": "Some of these results are doubtful; see the notes after them.", "values": {"formation_energy_eV_per_atom": -1.147, "energy_above_hull_meV_per_atom": 40, "cohesive_energy_eV_per_atom": 3.13, "band_gap_eV": 1.72, "gap_is_direct": false, "least_direct_gap_eV": 1.79, "density_g_per_cm3": 4.76, "volume_Å3_per_atom": 34.24, "magnetic_order": "none", "formation_energy_with_spin_orbit_eV_per_atom": -1.122, "band_gap_with_spin_orbit_eV": 1.51, "least_direct_gap_with_spin_orbit_eV": 1.6, "dimensions_of_bonding": 3, "is_polar": false, "nearest_neighbours_Å": {"Cu–Br": 2.35, "Pb–Br": 2.98, "Cs–Br": 3.65}, "neighbours": {"Cs": "10 Br at 3.65 to 4.43 Å and 1 Cu at 4.08 Å [2 more Br at 4.78 Å]", "Pb": "6 Br (2 at 2.98 and 4 at 2.99 Å) [PbBr₆ octahedron, angles 83 to 97°]", "Cu": "3 Br (2 at 2.35 and 1 at 2.36 Å) and 1 Cu at 2.58 Å [CuBr₃, with angles of 115 and 120°]", "Br1": "1 Cu at 2.36 Å, 1 Pb at 2.98 Å (Cu–Br–Pb 173°) and 4 Cs (1 at 3.68, 2 at 4.00 and 1 at 4.43 Å)", "Br2": "1 Cu at 2.35 Å, 1 Pb at 2.99 Å (Cu–Br–Pb 135°) and 3 Cs (1 at 3.65, 1 at 3.77 and 1 at 4.18 Å)"}, "lowest_mixture_of_other_formulas": [{"formula": "CsPbBr3", "space_group": "Pnma", "share_of_atoms": 0.455, "formation_energy_eV_per_atom": -1.491, "structure_is_from": "the Materials Project"}, {"formula": "CsCu2Br4", "space_group": "I4/m", "share_of_atoms": 0.364, "formation_energy_eV_per_atom": -0.904, "structure_is_from": "Alexandria"}, {"formula": "Cs3Cu2Br5", "space_group": "Pnma", "share_of_atoms": 0.13, "formation_energy_eV_per_atom": -1.389, "structure_is_from": "the Materials Project"}, {"formula": "Cu", "share_of_atoms": 0.052}], "energy_above_that_mixture_meV_per_atom": 40}, "structure": {"cell": {"a": 13.747, "b": 7.92, "c": 8.103, "beta": 121.36}, "sites": [["Cs", "4i", 0.2374, 0, 0.7279], ["Pb", "2a", 0, 0, 0], ["Cu", "4i", 0.4509, 0, 0.314], ["Br", "4i", 0.2535, 0, 0.1961], ["Br", "8j", 0.0405, 0.2501, 0.3055]], "relaxed_in": "r²SCAN+rVV10", "before_relaxation": {"source": "a calculated one from the Alexandria database", "space_group": "C2/m", "cell": {"a": 13.688, "b": 8.026, "c": 8.755, "beta": 119.32}, "sites": [["Cs", "4i", 0.2199, 0, 0.7091], ["Pb", "2a", 0, 0, 0], ["Cu", "4i", 0.4507, 0, 0.2603], ["Br", "4i", 0.2531, 0, 0.1557], ["Br", "8j", 0.0438, 0.244, 0.2964]]}}, "notes_on_the_results": {"notes": ["DFT reaches this structure both by itself and after a learned potential has taken the relaxation's first steps. No distortion of lower symmetry was looked for, except any that an order of spins or orbitals brings, so the crystal may be unstable against one.", "The crystal's relaxation moved far from the starting structure.", "Through its 6 Br, Pb shares corners with 6 Cu. Through its 3 Br, Cu shares corners with 3 Pb. That count leaves out Cs.", "No moments survive from a start with parallel spins.", "The band gap is indirect, from a point near k = (0.02, 0.41, −0.49) to the zone-boundary point k = (0, 0, 0.5). The least direct gap lies at the zone-boundary point k = (0, 0, 0.5). Here k is in the reciprocal axes of the conventional cell."], "on_the_method": {"known_error": "On compounds with a large volume per atom in our tests, it missed measured formation enthalpies by 0.06 eV per atom and volumes by 1.7% on average. Its competing phases and elements may have used any of our builds. Put on one zero, their energies agreed within 0.13 meV per atom in nine of ten, but about one magnetic run in fifty ended in another state."}}, "run_times": {"relaxation_and_ground_state": ["The learned potential PET-MAD, first guess at the structure, which DFT may not use (11 atoms): 12 s on 4 vCPUs (Intel Xeon).", "r²SCAN+rVV10 single point, 3 runs (11 atoms): from 9 s (16 k-points) to 26 s (24 k-points, spin-polarised) on 4 vCPUs (Intel Xeon), summing to 61 s.", "r²SCAN+rVV10 single point (11 atoms, 120 k-points): 15 s on 16 vCPUs (Intel Xeon).", "r²SCAN+rVV10 relaxation (11 atoms, 3×3×3 k-mesh, 6 steps): 12 s on 16 vCPUs (Intel Xeon).", "r²SCAN+rVV10 relaxation, 2 runs (11 atoms, 16 k-points): 10 s (2 steps) and 23 s (8 steps) on 4 vCPUs (Intel Xeon).", "r²SCAN+rVV10 single point with band energies, 3 runs (11 atoms, 3×3×3 k-mesh): from 9 s (bands at 49 k-points) to 16 s (bands at 77 k-points) on 16 vCPUs (Intel Xeon), summing to 35 s.", "r²SCAN+rVV10+SOC single point with band energies, 2 runs (11 atoms, 16 k-points): 13 s (bands at 10 k-points) and 16 s (with a search for the band edges over many further k-points) on 16 vCPUs (Intel Xeon).", "Together these used 31 vCPU-minutes."]}}